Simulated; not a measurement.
{"title": "HF breaking the last Si–O back bond of (*O)SiF(CH₃)₂, with NH₃ as the proton's relay, on α-cristobalite SiO₂(101) with 4.9 single silanols per nm²", "sort": "cleavage of the last back bond", "process": "chemical etching, by neutral molecules or atoms in a vacuum, with no ions, light or solvent", "equation": "(*O)SiF(CH₃)₂ + HF(g) + NH₃(g) → *OH + NH₃(g) + SiF₂(CH₃)₂(g)", "notation": "A star marks an atom that is bound to the rest of the solid, a dot a dangling bond, and (g) one molecule or atom in the gas.", "surface": "α-cristobalite SiO₂(101) with 4.9 single silanols per nm². In place of one OH, a further Si atom with CH₃, CH₃ and F was bound to the surface through O.", "molecules": ["HF, hydrogen fluoride", "NH₃, ammonia"], "series": [{"series": "A molecule breaks one of a surface atom's bonds (the etchant: HF; the surface: α-cristobalite SiO₂(101) with 4.9 single silanols per nm²; the site: 1; the bond: to *O (a back bond); the atom's end groups: F(CH₃)₂; the atom's bonds to the solid: 1; the added atom: Si through O)", "what_changes": "the proton's relay", "here": "NH₃"}, {"series": "A molecule breaks one of a surface atom's bonds (the etchant: HF; the proton's relay: NH₃; the surface: α-cristobalite SiO₂(101) with 4.9 single silanols per nm²; the site: 1; the bond: to *O (a back bond); the atom's bonds to the solid: 1; the added atom: Si through O)", "what_changes": "the atom's end groups", "here": "F(CH₃)₂"}], "method": {"slab": "The slab was cut from the bulk crystal, with two sheets of tetrahedra. Its lowest layers are held at the bulk's places, and their cut bonds are capped with H. Its top was annealed with the learned potential PET-MAD-S 1.6, and r²SCAN+rVV10 then chose among several forms. For this record DFT relaxed all but the 40 held atoms of the slab's 121 (Si₃₃C₂H₂₁O₆₄F), in a periodic cell of 12.86 by 12.86 Å at 99° (1.63 nm²) that is 27.5 Å high. The cell's sides and the held atoms' places were set beforehand, with our DFT code, another plane-wave PAW code.", "dft": "Plane-wave PAW DFT in VASP 6.6.1, with a cutoff of 500 eV, the Γ point alone, Gaussian smearing of 0.01 eV and a dipole correction. Each gas is one molecule in a box, at the same cutoff. The PAW datasets are VASP's C_GW_new, F_GW_new, H_GW, N_GW_new, O_GW_new and Si, whose projectors are applied in real space on slabs. Structures were converged on r²SCAN+rVV10's own forces, to 0.03 eV/Å unless a doubt says otherwise, by our optimiser, in which a learned potential only chooses the next point. Each energy is then a single point from a fresh start, with its total moment held at a whole number. Where a closed shell on a slab had orbitals that polarise easily, or a narrow gap, a start with opposed moments was tried too, and a triplet if that won, if the gap was narrow or, in r²SCAN+rVV10, if one atom had filled and empty levels close together. A molecule with a small gap was tried at other total moments. Other methods began from r²SCAN+rVV10's moments, and on a slab kept an open shell's total. The lowest state is given, and that search can miss a lower one. The values in HSE06-D3(BJ), rev-vdW-DF2 and RPBE are such single points on r²SCAN+rVV10's structures, and not those methods' own minima or saddles. RPBE has no dispersion term, so can put a state that dispersion binds, as it does a large adsorbed molecule, far too high. Short launches in RPBE start each run, seed its spins, and print the charges of r²SCAN+rVV10's orbitals, which they then hold still. Their energies and forces, of which VASP can warn, aren't used. HSE06's exact exchange is on VASP's coarser grid (PRECFOCK = Fast), which by an estimate puts about 1% of such cases off by 0.02 to 0.05 eV, or over 10% of a small value.", "search": "Paths were searched with the potential PET-MAD (PET-MAD-S 1.6, learned from r²SCAN without spin), with D3(BJ) added. From 1 choice of reacting atoms it relaxed 219 poses with the bonds half made, tried to climb from 27 of them to saddles, and drove the bonds from 16 other starts, and found 15 paths, repeats included. 6 of the lowest paths were then tried in DFT. The record gives one that runs downhill from the gas if there is one, and otherwise the lowest, preferring those without side reactions. Each saddle has a negative curvature in DFT, and was followed down on both sides. A lower path, or another reaction altogether, may exist. Any barrier between the gas and the path's start wasn't searched for in DFT. Beside those counts, a second search from 40 new starts, with another learned potential, offered DFT two further paths. The path that is given came from it. The lowest product was also sought by a second search, from new starts. Adsorbed forms were then sought again, by 236 relaxations on PET-MAD, this time also keeping those in which a proton passes to a base. DFT relaxed 3 of the new forms, which gave the adsorbed complex.", "clusters": "A value “on a cluster” is the slab's in HSE06-D3(BJ), plus the named method's less HSE06-D3(BJ)'s on C2H13F2NOSi2, which is cut from each structure around the reacting atoms, with H on its 3 cut bonds. A gas is its own cluster. Those runs are PySCF's, all-electron and scalar-relativistic (X2C), with density fitting and no counterpoise correction. The functionals are in x2c-TZVPPall with added diffuse functions, and the VV10 and rVV10 terms are evaluated on densities that were converged without them. CCSD(T) is on restricted Hartree–Fock orbitals in x2c-TZVPPall, with a frozen core, and without the empty natural orbitals that MP2 and HSE06 hardly fill. MP2 adds those orbitals and the step to x2c-QZVPPall with diffuse functions, without extrapolating. Whatever the cluster leaves out, such as most of a molecule's binding by dispersion, stays the hybrid's. As a test of the cut, the change from r²SCAN+rVV10 to HSE06-D3(BJ) in the barrier differs by 0.08 eV between cluster and slab, or 8% of that value. In six steps of deposition, ωB97M-V's values on a cluster lay a mean 0.07 eV (6%) from its values on the whole slab in our DFT code, mostly binding more, and 0.19 eV (25%) for one adsorption.", "zero_point_terms": "They are harmonic, from the vibrations of 18 atoms at and around the reacting bonds, with all the others held. DFT's are from central differences of 0.03 Å, which soften the turning of an X–H, so that a free H₂'s or HF's reads up to about 200i cm⁻¹. "}, "known_errors": ["Where 17 saddles from the same search were set against experiments, mostly for small molecules on silicon and metals, r²SCAN+rVV10's energy from the gas was off by 0.38 eV on average (70% of their mean size), and too low in 16. Against seven measured activation energies of eliminations from silanes, halodisilanes and germanes in the gas, r²SCAN+rVV10 with zero-point terms was off by 0.18 eV on average (8%), and missed our mark on the changes between like reactions (0.28 eV off, or about 100% of their mean size). On those molecules ωB97M-V (7%) and CCSD(T) (5%) met our marks. The highest step of one atom's removal didn't predict the measured activation energies of eight whole etches of Si and SiO₂, and missed our mark. Three of those, all by halogens or their atoms, had a stage for which no path to a stable product was found, and the other five were off by 0.8 eV on average (about 80%). These checks, and any counts of repeated searches, are from calculations in our DFT code, another code. The quickest 26 of 28 steps that were searched afresh in both codes had the same sort of outcome, though in one a search found only a part of the path. Their r²SCAN+rVV10 barriers and other energies differed by a mean 0.018 eV (under 2%), and by at most 0.05 eV but for two reaction energies (0.13 and 0.28 eV), whose searches probably found different products. The other 2 weren't compared.", "In a random 44 steps with a whole barrier, a harder search from another seed moved that by a mean 0.04 eV (3%), and lowered no highest saddle by over 0.05 eV, but in two it found only a barrier 0.3 or 0.5 eV (5 or 48%) higher. Of eight with a partial or stray path, it lowered one by 1.05 eV (75% of those barriers' mean). Of 11 with no barrier, it gave a saddle in one. ", "Energies are electronic ones, extrapolated to no smearing, with no zero-point, thermal or entropy terms and no spin–orbit coupling. They hold for this slab and coverage, and the slab's size wasn't varied for this case.", "A lower adsorbed form may still lie nearby. "], "doubts": ["Some of these results are doubtful; see the notes after them."], "reacting_bonds": {"mechanism_searched": "The reacting Si atom gains F, and the O atom from which it parts gains H. The proton goes by way of NH₃, which takes it and gives up one of its own.", "site_and_mechanism": "by a relay", "bonds_to_form": ["Si112–F122", "N124–H123", "O111–H125"], "bonds_to_break": ["F122–H123", "N124–H125", "Si112–O111"]}, "outcome": "Two saddles were found on the path. The step's largest rise is from the adsorbed complex to the products apart.", "values": [{"quantity": "barrier", "definition": "The energy of saddle 2 less that of the adsorbed complex. It's the path's largest rise from a minimum to a later saddle. The path itself starts 0.70 eV above the latter, and no barrier between those two was calculated.", "eV": {"r²SCAN+rVV10": 0.97, "CCSD(T) on a cluster": 1.01, "HSE06-D3(BJ)": 1.03, "rev-vdW-DF2": 1.02, "RPBE": 0.99, "ωB97M-V on a cluster": 1.01}, "agreement": "The slab's 3 methods with dispersion span 0.06 eV, or 6% of r²SCAN+rVV10's value.", "zero_point_term_to_add_eV": {"r²SCAN+rVV10": -0.07}}, {"quantity": "saddle's energy from the gas", "definition": "The energy of saddle 2 less that of the reactants apart. It's negative where the saddle lies below the gas's level.", "eV": {"r²SCAN+rVV10": -0.89, "CCSD(T) on a cluster": -0.6, "HSE06-D3(BJ)": -0.71, "rev-vdW-DF2": -0.77, "RPBE": 0.02, "ωB97M-V on a cluster": -0.71}, "agreement": "The slab's 3 methods with dispersion agree on the sign, and span 0.18 eV, or 20% of r²SCAN+rVV10's value.", "zero_point_term_to_add_eV": {"r²SCAN+rVV10": 0.19}}, {"quantity": "reverse barrier", "definition": "The energy of saddle 2 less that of the path's end. It's the largest such rise on the way back from the path's end.", "eV": {"r²SCAN+rVV10": 0.35, "CCSD(T) on a cluster": 0.42, "HSE06-D3(BJ)": 0.4, "rev-vdW-DF2": 0.36, "RPBE": 0.68, "ωB97M-V on a cluster": 0.37}, "agreement": "The slab's 3 methods with dispersion span 0.05 eV, or 14% of r²SCAN+rVV10's value.", "zero_point_term_to_add_eV": {"r²SCAN+rVV10": 0.04}}, {"quantity": "largest rise", "definition": "Each method's own largest rise from one state to a later one, between the reactants and the products, among the states that it calculated. In r²SCAN+rVV10 it's from the adsorbed complex to the products apart.", "eV": {"r²SCAN+rVV10": 1.8, "CCSD(T) on a cluster": 1.67, "HSE06-D3(BJ)": 1.81, "rev-vdW-DF2": 1.74, "RPBE": 0.99, "ωB97M-V on a cluster": 1.76}, "agreement": "The slab's 3 methods with dispersion span 0.07 eV, or 4% of r²SCAN+rVV10's value.", "zero_point_term_to_add_eV": {"r²SCAN+rVV10": -0.21}}, {"quantity": "adsorption energy", "definition": "The energy of the adsorbed complex less that of the reactants apart. It's negative where the gas binds, and includes a proton's move to a base. Only places near the reacting sites were searched.", "eV": {"r²SCAN+rVV10": -1.86, "CCSD(T) on a cluster": -1.61, "HSE06-D3(BJ)": -1.74, "rev-vdW-DF2": -1.79, "RPBE": -0.97, "ωB97M-V on a cluster": -1.72}, "agreement": "The slab's 3 methods with dispersion agree on the sign, and span 0.12 eV, or 6% of r²SCAN+rVV10's value. RPBE, without dispersion, has the same sign as r²SCAN+rVV10.", "zero_point_term_to_add_eV": {"r²SCAN+rVV10": 0.26}}, {"quantity": "reaction energy", "definition": "The energy of the products apart less that of the reactants apart. It's negative where the step releases energy. The surface after was relaxed from this path's end, and may not be in its lowest form.", "eV": {"r²SCAN+rVV10": -0.06, "CCSD(T) on a cluster": 0.06, "HSE06-D3(BJ)": 0.07, "rev-vdW-DF2": -0.05, "RPBE": -0.36, "ωB97M-V on a cluster": 0.04}, "agreement": "The slab's 3 methods with dispersion disagree on the sign, and span 0.13 eV. RPBE, without dispersion, has the same sign as r²SCAN+rVV10. CCSD(T) on a cluster has the opposite sign to r²SCAN+rVV10. ωB97M-V on a cluster has the opposite sign to r²SCAN+rVV10.", "zero_point_term_to_add_eV": {"r²SCAN+rVV10": 0.05}}, {"quantity": "reaction energy before anything leaves", "definition": "The energy of the path's end less that of the reactants apart.", "eV": {"r²SCAN+rVV10": -1.24, "CCSD(T) on a cluster": -1.02, "HSE06-D3(BJ)": -1.11, "rev-vdW-DF2": -1.13, "RPBE": -0.66, "ωB97M-V on a cluster": -1.08}, "agreement": "The slab's 3 methods with dispersion agree on the sign, and span 0.13 eV, or 10% of r²SCAN+rVV10's value. RPBE, without dispersion, has the same sign as r²SCAN+rVV10.", "zero_point_term_to_add_eV": {"r²SCAN+rVV10": 0.15}}, {"quantity": "desorption energy of what leaves", "definition": "The energy of the products apart less that of the path's end. It includes the surface's relaxation afterwards, and no barrier to it was searched for.", "eV": {"r²SCAN+rVV10": 1.18, "CCSD(T) on a cluster": 1.08, "HSE06-D3(BJ)": 1.18, "rev-vdW-DF2": 1.08, "RPBE": 0.3, "ωB97M-V on a cluster": 1.12}, "agreement": "The slab's 3 methods with dispersion agree on the sign, and span 0.10 eV, or 8% of r²SCAN+rVV10's value. RPBE, without dispersion, has the same sign as r²SCAN+rVV10.", "zero_point_term_to_add_eV": {"r²SCAN+rVV10": -0.1}}], "rate_constants": {"about": "log₁₀ of rates in s⁻¹ over one saddle at one site, by harmonic transition-state theory. Each takes its method's energies, and r²SCAN+rVV10's quantum vibrations of the atoms that the zero-point terms cover, with those under 50 cm⁻¹ raised to that. The spread is that of the methods with dispersion. It isn't the whole error, since tunnelling, other paths, anharmonic motion and the other atoms' entropy are left out. None is given where a barrier is too low for the theory, or from a molecule that the method binds by under 3kT. They haven't been checked against measurements, and aren't rates of growth or etching.", "tables": [{"of": "From the adsorbed complex over saddle 2. The products lie above this saddle, so the whole step can be far slower.", "rates": [{"celsius": 25, "log10_per_second": {"r²SCAN+rVV10": -2.5, "CCSD(T) on a cluster": -3.1, "HSE06-D3(BJ)": -3.5, "rev-vdW-DF2": -3.3, "RPBE": -2.9, "ωB97M-V on a cluster": -3.2}, "spread_in_decades": 1.0}, {"celsius": 250, "log10_per_second": {"r²SCAN+rVV10": 4.2, "CCSD(T) on a cluster": 3.8, "HSE06-D3(BJ)": 3.6, "rev-vdW-DF2": 3.7, "RPBE": 3.9, "ωB97M-V on a cluster": 3.8}, "spread_in_decades": 0.6}, {"celsius": 600, "log10_per_second": {"r²SCAN+rVV10": 7.7, "CCSD(T) on a cluster": 7.5, "HSE06-D3(BJ)": 7.4, "rev-vdW-DF2": 7.4, "RPBE": 7.6, "ωB97M-V on a cluster": 7.5}, "spread_in_decades": 0.3}]}, {"of": "Backwards from the path's end over saddle 2. The molecule can desorb instead, so this doesn't rank gases by how readily they react.", "rates": [{"celsius": 25, "log10_per_second": {"r²SCAN+rVV10": 3.8, "CCSD(T) on a cluster": 2.5, "HSE06-D3(BJ)": 2.9, "rev-vdW-DF2": 3.6, "RPBE": -1.8, "ωB97M-V on a cluster": 3.4}, "spread_in_decades": 1.3}, {"celsius": 250, "log10_per_second": {"r²SCAN+rVV10": 6.3, "CCSD(T) on a cluster": 5.6, "HSE06-D3(BJ)": 5.8, "rev-vdW-DF2": 6.2, "RPBE": 3.1, "ωB97M-V on a cluster": 6.1}, "spread_in_decades": 0.7}, {"celsius": 600, "log10_per_second": {"r²SCAN+rVV10": 7.6, "CCSD(T) on a cluster": 7.1, "HSE06-D3(BJ)": 7.3, "rev-vdW-DF2": 7.5, "RPBE": null, "ωB97M-V on a cluster": 7.4}, "spread_in_decades": 0.5}]}]}, "notes": ["In the adsorbed complex a proton is already shared or has passed to a base, and no other bond has changed. That is the lowest state found before the highest saddle.", "Where two minima follow each other on the path, the saddle between them wasn't located. They can differ in conformation or in bonding.", "A separate search over sites and conformers found no product of this equation alone that lies more than 0.05 eV below this path's."], "states": {"about": "All of these are r²SCAN+rVV10's, unless a key names another method. An atom's number is its place in the cell, and a bonded neighbour is any atom within about 1.3 times the sum of the covalent radii, which at a saddle can be a mere contact. Energies count from the surface before the step, with any arriving gas far away. An imaginary wavenumber is from DFT's curvature along a direction that the optimiser's model gave, so its size is roughly a lower limit. Stiff vibrations are the harmonic ones above 1300 cm⁻¹, of the atoms around the reacting bonds alone. A slab's gap and edges are those of the whole thin slab at its k-points, surface states and underside included, so they aren't the material's own. Where a molecule has no bound empty level, its LUMO is a state of its box. The dipole is the whole cell's, and is positive where its positive end is on top. Bader's charges are from VASP's smooth valence density, in basins that critic2 found, and in tests lay up to 0.23 e from those of our DFT code (about 6% of Si's, and 10% of H's). ", "in_order": [{"state": "the surface before the step", "is": "a minimum", "lengths_Å": {"Si112–O111": 1.62}, "bonded_neighbours_Å": {"O111": "Si81 1.61, Si112 1.62", "Si112": "F121 1.62, O111 1.62, C113 1.84, C117 1.84"}, "bader_charges_e": {"O111": -1.63, "Si112": 3.02}, "gap_eV": {"r²SCAN+rVV10": 6.45, "HSE06-D3(BJ)": 7.29}, "band_edges_from_the_vacuum_eV": {"r²SCAN+rVV10": {"highest_filled": -7.69, "lowest_empty": -1.24}, "HSE06-D3(BJ)": {"highest_filled": -8.41, "lowest_empty": -1.11}}, "dipole_e_Å": 0.22, "angles_deg": {"Si112–O111–Si81": 150}}, {"state": "the first arriving gas", "is": "a molecule of HF", "lengths_Å": {"F122–H123": 0.92}, "stiff_vibrations_per_cm": [4055], "bonded_neighbours_Å": {"F122": "H123 0.92", "H123": "F122 0.92"}, "bader_charges_e": {"F122": -0.77, "H123": 0.77}, "homo_lumo_gap_eV": {"r²SCAN+rVV10": 9.72, "HSE06-D3(BJ)": 10.73}}, {"state": "the second arriving gas", "is": "a molecule of NH₃", "lengths_Å": {"N124–H125": 1.01}, "stiff_vibrations_per_cm": [1663, 1665, 3449, 3570, 3574], "bonded_neighbours_Å": {"N124": "H126 1.01, H125 1.01, H127 1.01", "H125": "N124 1.01"}, "bader_charges_e": {"N124": -1.23, "H125": 0.41}, "homo_lumo_gap_eV": {"r²SCAN+rVV10": 6.21, "HSE06-D3(BJ)": 6.75}}, {"state": "the adsorbed complex", "is": "a minimum off the path, the lowest that was found before the step's heavy atoms react, which may lie at another site", "energy_eV": -1.86, "lengths_Å": {"N124–H123": 1.01, "F122–H123": 3.61, "N124–H125": 1.05, "F122–H103": 1.43, "F122–H110": 1.48}, "bonded_neighbours_Å": {"H103": "O99 1.03", "H110": "O107 1.02", "F122": "none", "H123": "N124 1.01", "N124": "H123 1.01, H127 1.03, H125 1.05, H126 1.06", "H125": "N124 1.05"}, "bader_charges_e": {"H103": 0.73, "H110": 0.7, "F122": -0.8, "H123": 0.5, "N124": -1.35, "H125": 0.56, "sum over the atoms from the gas": 0.04}, "gap_eV": {"r²SCAN+rVV10": 6.43, "HSE06-D3(BJ)": 7.1}, "dipole_e_Å": 0.54}, {"state": "the path's start", "is": "a minimum", "energy_eV": -1.16, "lengths_Å": {"Si112–F122": 2.62, "N124–H123": 1.47, "O111–H125": 3.34, "F122–H123": 1.02, "N124–H125": 1.02, "Si112–O111": 1.63}}, {"state": "saddle 1", "is": "a saddle", "energy_eV": -1.14, "lengths_Å": {"Si112–F122": 2.19, "N124–H123": 1.29, "O111–H125": 3.2, "F122–H123": 1.13, "N124–H125": 1.02, "Si112–O111": 1.65}, "angles_deg": {"H123–F122–Si112": 119, "O111–Si112–F122": 84, "F122–H123–N124": 179, "H125–N124–H123": 109, "N124–H125–O111": 100, "Si112–O111–H125": 110}, "bonded_neighbours_Å": {"O111": "Si81 1.59, Si112 1.65", "Si112": "O111 1.65, F121 1.68, F122 2.19, C113 1.86, C117 1.86", "F122": "H123 1.13, Si112 2.19", "H123": "F122 1.13, N124 1.29", "N124": "H127 1.02, H125 1.02, H126 1.02, H123 1.29", "H125": "N124 1.02"}, "bader_charges_e": {"O111": -1.63, "Si112": 3.01, "F122": -0.81, "H123": 0.66, "N124": -1.31, "H125": 0.5}, "gap_eV": {"r²SCAN+rVV10": 5.78, "HSE06-D3(BJ)": 6.61}, "dipole_e_Å": -0.02}, {"state": "intermediate 1", "is": "a minimum", "energy_eV": -1.18, "lengths_Å": {"Si112–F122": 1.87, "N124–H123": 1.11, "O111–H125": 3.08, "F122–H123": 1.39, "N124–H125": 1.02, "Si112–O111": 1.68}}, {"state": "intermediate 2", "is": "a minimum", "energy_eV": -1.41, "lengths_Å": {"Si112–F122": 1.72, "N124–H123": 1.02, "O111–H125": 1.92, "F122–H123": 1.93, "N124–H125": 1.03, "Si112–O111": 1.71}}, {"state": "saddle 2", "is": "a saddle", "energy_eV": -0.89, "lengths_Å": {"Si112–F122": 1.62, "N124–H123": 1.01, "O111–H125": 1.39, "F122–H123": 2.27, "N124–H125": 1.15, "Si112–O111": 2.23}, "angles_deg": {"H123–F122–Si112": 138, "O111–Si112–F122": 78, "F122–H123–N124": 110, "H125–N124–H123": 107, "N124–H125–O111": 172, "Si112–O111–H125": 108}, "bonded_neighbours_Å": {"O111": "Si81 1.59, Si112 2.23", "Si112": "F122 1.62, F121 1.65, C117 1.85, C113 1.88, O111 2.23", "F122": "Si112 1.62", "H123": "N124 1.01", "N124": "H123 1.01, H126 1.02, H127 1.03, H125 1.15", "H125": "N124 1.15"}, "bader_charges_e": {"O111": -1.53, "Si112": 3.03, "F122": -0.86, "H123": 0.51, "N124": -1.35, "H125": 0.6}, "gap_eV": {"r²SCAN+rVV10": 5.44, "HSE06-D3(BJ)": 6.18}, "dipole_e_Å": 0.26}, {"state": "the path's end", "is": "a minimum", "energy_eV": -1.24, "lengths_Å": {"Si112–F122": 1.6, "N124–H123": 1.01, "O111–H125": 1.03, "F122–H123": 2.96, "N124–H125": 1.6, "Si112–O111": 3.31}, "bonded_neighbours_Å": {"O111": "H125 1.03, Si81 1.60", "Si112": "F122 1.60, F121 1.61, C117 1.83, C113 1.84", "F122": "Si112 1.60", "H123": "N124 1.01", "N124": "H123 1.01, H126 1.01, H127 1.02", "H125": "O111 1.03"}, "bader_charges_e": {"O111": -1.51, "Si112": 3.02, "F122": -0.85, "H123": 0.44, "N124": -1.29, "H125": 0.66}, "gap_eV": {"r²SCAN+rVV10": 6.03, "HSE06-D3(BJ)": 6.89}, "dipole_e_Å": 0.52}, {"state": "the surface after the step", "is": "a minimum", "lengths_Å": {"O111–H125": 0.96}, "stiff_vibrations_per_cm": [3768], "bonded_neighbours_Å": {"O111": "H125 0.96, Si81 1.63", "H125": "O111 0.96"}, "bader_charges_e": {"O111": -1.48, "H125": 0.68}, "gap_eV": {"r²SCAN+rVV10": 6.72, "HSE06-D3(BJ)": 7.77}, "band_edges_from_the_vacuum_eV": {"r²SCAN+rVV10": {"highest_filled": -8.33, "lowest_empty": -1.61}, "HSE06-D3(BJ)": {"highest_filled": -9.22, "lowest_empty": -1.46}}, "dipole_e_Å": -0.12}, {"state": "the first leaving gas", "is": "a molecule of NH₃", "lengths_Å": {"N124–H123": 1.01}, "stiff_vibrations_per_cm": [1663, 1665, 3449, 3570, 3574], "bonded_neighbours_Å": {"H123": "N124 1.01", "N124": "H123 1.01, H126 1.01, H127 1.01"}, "bader_charges_e": {"H123": 0.42, "N124": -1.23}, "homo_lumo_gap_eV": {"r²SCAN+rVV10": 6.21, "HSE06-D3(BJ)": 6.75}}, {"state": "the second leaving gas", "is": "a molecule of SiC₂H₆F₂", "lengths_Å": {"Si112–F122": 1.6}, "bonded_neighbours_Å": {"Si112": "F121 1.59, F122 1.60, C117 1.84, C113 1.84", "F122": "Si112 1.60"}, "bader_charges_e": {"Si112": 3.04, "F122": -0.85}, "homo_lumo_gap_eV": {"r²SCAN+rVV10": 7.61, "HSE06-D3(BJ)": 7.98}}]}, "structures": {"about": "Positions in Å of the reacting groups and the atoms that hold them, with the vacuum along +z. The minima and saddles are r²SCAN+rVV10's. The slab is periodic in its plane, so two bonded atoms may be printed a cell apart."}, "notes_on_the_results": {"doubts": ["The path's start lies 0.70 eV above the adsorbed complex. No path up to it was converged, so a higher saddle may lie there.", "One of the potential's lowest adsorbed complexes reacted as DFT relaxed it, by this step or another, so there may be a way with no barrier."]}, "run_times": ["relaxations with the learned potential PET-MAD and D3(BJ) (121 atoms): 168 s on 8 vCPUs (Intel Xeon).", "search for the step's paths with the learned potential PET-MAD and D3(BJ) (127 atoms): 8,260 s on 16 vCPUs (AMD EPYC).", "starts for a second search with the learned potential PET-MAD and D3(BJ) (127 atoms): 581 s on 8 vCPUs (AMD EPYC).", "searches for saddles and their ends with a learned potential, and not DFT (127 atoms): 144 s on one shared H100.", "single points on a second search's paths with the learned potential PET-MAD and D3(BJ) (127 atoms): 318 s on 4 vCPUs (AMD EPYC).", "search for the lowest product with the learned potential PET-MAD and D3(BJ), 2 runs (123 to 127 atoms): 421 to 519 s each on 16 vCPUs (AMD EPYC).", "first guesses at the step's saddles with the learned potential PET-MAD and D3(BJ) (123 atoms): 513 s on 16 vCPUs (AMD EPYC).", "relaxations with a learned potential, and not DFT (112 atoms): 28 s on one shared H100.", "checks of the proposed structures with the learned potential PET-MAD and D3(BJ) (123 atoms): 55 s on 8 vCPUs (Intel Xeon).", "search for adsorbed complexes with the learned potential PET-MAD and D3(BJ), 2 runs (127 atoms): 914 to 1,386 s each on 16 vCPUs (AMD EPYC).", "single points of a molecule or a capped cluster in HSE06-D3(BJ), ωB97M-V, r²SCAN+rVV10, in a triple-zeta basis, in PySCF, 10 runs (2 to 21 atoms): 9 to 180 s each on 8 vCPUs (AMD EPYC, Intel Xeon).", "CCSD(T) of a molecule or a capped cluster in a triple-zeta basis, with MP2 in a quadruple-zeta one, in PySCF, 6 runs (2 to 15 atoms): 8 to 143 s each on 8 vCPUs (AMD EPYC, Intel Xeon).", "CCSD(T) of a molecule or a capped cluster in a triple-zeta basis, with MP2 in a quadruple-zeta one, in PySCF, 4 runs (21 atoms): 402 to 664 s each on 16 vCPUs (AMD EPYC, Intel Xeon)."]}